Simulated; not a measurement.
{"formula": "Sc8CSe3S4", "space_group": "R-3m", "property": "plasma frequency and Fermi velocity", "method": {"name": "r²SCAN", "program": "The DFT code and BoltzTraP2 26.3.1", "known_error": "In our tests on 28 metals, its plasma frequencies missed the measured ones by 13% in the median and were mostly too high, most of all in the magnets Fe and FeSn, at 1.7 and 2.6 times the measured."}, "notes": ["BoltzTraP2 interpolated the bands from 1469 irreducible k-points. The sums over the Fermi surface are at 300 K, without spin–orbit coupling. The plasma frequency is Drude's, unscreened. All electrons are taken to have one mean free path λ, which isn't calculated. Correlations that make electrons heavier are left out."], "structure": {"cell": {"a": 7.469, "c": 18.037}, "sites": [["Sc", "6c", 0, 0, 0.2416], ["Sc", "18h", 0.1461, 0.8539, 0.0786], ["C", "3a", 0, 0, 0], ["Se", "9e", 0.5, 0, 0], ["S", "3b", 0, 0, 0.5], ["S", "9d", 0.5, 0, 0.5]], "relaxed_in": "r²SCAN", "starting_structure": "a calculated one from the Alexandria database"}, "values": {"plasma_frequency_eV": 3.02, "rms_fermi_velocity_1e5_m_per_s": 3.71, "resistivity_times_mean_free_path_1e-16_ohm_m2": 22.0, "lowest_plasma_frequency_eV": 2.96, "highest_plasma_frequency_eV": 3.12, "resistivity_times_mean_free_path_along_best_axis_1e-16_ohm_m2": 20.7, "resistivity_times_mean_free_path_along_worst_axis_1e-16_ohm_m2": 22.7}, "ground_state": {"method": "r²SCAN", "program": "dft", "energy_above_hull_meV_per_atom": 48, "magnetic_order": "none"}, "notes_on_the_results": {"notes": ["The plasma frequency is 2.96 eV in the ab plane and 3.12 along c, with a root mean square of 3.02. On their own k-mesh, these sums have 0.46 states per eV and atom at the Fermi level.", "The resistivity times λ is 22.7 × 10⁻¹⁶ Ω m² in the ab plane and 20.7 along c, with a harmonic mean of 22.0."]}, "run_times": {"this_property": ["r²SCAN single point with band energies, 9 runs (16 atoms, 196 k-points): from 9 s (bands at 44 k-points) to 76 s (bands at 1,469 k-points) on 16 vCPUs, summing to 4.9 min.", "BoltzTraP2, band interpolation and Boltzmann transport, 5 runs (16 atoms): from 3 s (6 bands, 580 irreducible k-points) to 13 s (6 bands, 1,469 irreducible k-points) on 4 vCPUs (Intel Xeon), summing to 30 s.", "Together these used 81 vCPU-minutes."]}}